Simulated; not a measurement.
{"series": "Single impacts of H on Si(100)-(2×1), with one Br on each dimer atom, along the normal, aimed at point 1 of an evenly scattered sequence", "what_changes": "the impact's energy", "about": "These values are gathered from the members' own records, and the series may have further members that aren't given here. A pair of members is compared in the methods that have both. The methods disagree on it if two put it in opposite orders, each by more than any stated margin, and it's otherwise too close to tell if one is within that margin. Signs are counted likewise. A percentage is null where the mean size is within the margin. Agreement between methods doesn't show that they're right.", "quantities": [{"quantity": "the greatest kinetic energy of any of the slab's atoms, in eV", "methods_and_checks": ["Each value is from one trajectory of a neutral atom into a slab at rest, by Born–Oppenheimer dynamics in VASP in the functional that is named. It hasn't been checked against measurements."], "members": [{"member": "5 eV", "note": "Its own record lists a doubt.", "r²SCAN": 0.53}, {"member": "25 eV", "note": "Its own record lists a doubt.", "r²SCAN": 0.18}]}, {"quantity": "the potential energy at the step with the greatest force on the projectile, in eV", "methods_and_checks": ["Single points in VASP on structures from one r²SCAN trajectory for each member, counted from the slab at rest and the projectile far away. All the methods share those structures, and what an impact leaves is partly chance, so their agreement doesn't make a jump between members a trend. No such energy has been checked against a measurement."], "members": [{"member": "5 eV", "note": "Its own record lists a doubt.", "r²SCAN": 4.24, "r²SCAN+rVV10": 4.2, "PBEsol": 4.02, "RPBE": 4.45}, {"member": "25 eV", "note": "Its own record lists a doubt.", "r²SCAN": 4.39, "r²SCAN+rVV10": 4.34, "PBEsol": 4.09, "RPBE": 4.52}], "agreement": {"margin": 0.2, "all methods": {"on_each_member's_sign": {"agree": 2, "disagree": 0}, "on_each_pair's_order": {"agree": 0, "disagree": 0, "too_close_to_tell": 1}}, "r²SCAN+rVV10 against r²SCAN": {"on_each_member's_sign": {"agree": 2, "disagree": 0}, "on_each_pair's_order": {"agree": 0, "disagree": 0, "too_close_to_tell": 1}, "mean_difference": -0.045, "mean_absolute_difference_as_percent_of_the_mean_size": 1.0, "mean_absolute_difference_in_changes_between_members_as_percent_of_their_mean_size": null}, "PBEsol against r²SCAN": {"on_each_member's_sign": {"agree": 2, "disagree": 0}, "on_each_pair's_order": {"agree": 0, "disagree": 0, "too_close_to_tell": 1}, "mean_difference": -0.26, "mean_absolute_difference_as_percent_of_the_mean_size": 6.0, "mean_absolute_difference_in_changes_between_members_as_percent_of_their_mean_size": null}, "RPBE against r²SCAN": {"on_each_member's_sign": {"agree": 2, "disagree": 0}, "on_each_pair's_order": {"agree": 0, "disagree": 0, "too_close_to_tell": 1}, "mean_difference": 0.17, "mean_absolute_difference_as_percent_of_the_mean_size": 3.9, "mean_absolute_difference_in_changes_between_members_as_percent_of_their_mean_size": null}}}]}